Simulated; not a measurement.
{"material": "amorphous Be₀.₇La₀.₃O₁.₁₅ on GaN", "family": "amorphous insulators on GaN and silicon carbide", "design": {"channel": "GaN", "host": "Be", "guest": "La", "share": 0.3, "nitrogen": 0}, "what": "one cell of amorphous Be₀.₇La₀.₃O₁.₁₅", "formula": "Be42La18O69", "method": "Quenched from the melt with the learned potential PET-MAD, which also gave the vibrations, and relaxed with its cell in r²SCAN (our DFT code). The gap with vibrations is from one snapshot, so its difference from the gap at rest is noisy. A gap is at Γ. It passes over one filled level for every 20 anions, and up to as many empty ones that are spread over fewer than ten atoms. The optical permittivity is from r²SCAN in VASP.", "check_against_measurements": {"summary": "Barriers for holes were compared with 18 photoemission values from three groups, mostly of simple oxides on GaN. A change of insulator within one group's values was 0.63 eV off, against 1.03 eV for predicting no change, but among the metal oxides alone it was hardly better than predicting no change. Barriers for electrons failed the same check (1.6 eV off, no better than no change), and oxynitrides, the interface's own dipole and the other properties are unchecked.", "properties": {"barrier for holes": {"bar": "missed, with an error in a change of 0.63 eV, where 0.5 was allowed and predicting no change gives 1.03", "least_change_taken_as_resolved": "0.65 eV"}}, "failed": {"barrier for electrons": "an error in a change of 1.63 eV, against a bar of 0.50 and 1.60 for predicting no change"}}, "known_limit": "Against 12 measured cases on GaN and SiC, ten of this method's conduction edges were within about 0.8 eV, as often high as low. MgO's was about 3 eV too low, and that of an oxide of Al and Ti 1.5 eV too high. So a change in the barrier for electrons between insulators was no better than predicting none.", "caveats": ["By our own rule, a cell is partly crystallised if its cations' strongest Bragg peak is over half a perfect crystal's. Glassy ones have 0.15 to 0.4 of it, and some lie between.", "The hybrid's gaps of these glasses can miss those of real films by about 2 eV either way. Silica's is 9.9 eV against a measured 8.9 (Afanas'ev and Stesmans, 2000), and MgO's barriers on GaN are 2.3 eV for holes and 0.1 for electrons, against a measured 1.2 and 2.8 (Supardan and colleagues, 2019)."], "quench_ps": 14.7, "partly_crystallised": false, "density_g_cm3": 4.533, "optical_permittivity_zz": 3.396, "gap_ev": {"r2scan": 4.376, "hse06": 5.505, "dielectric_dependent_pbe0": 6.657, "dielectric_dependent_pbe0_with_vibrations": 6.248}, "cations": {"Be": {"anions_around": 3.571, "median_bond_angstrom": 1.613}, "La": {"anions_around": 7.667, "median_bond_angstrom": 2.528}}, "largest_force_left_ev_angstrom": 0.014, "structure_from_learned_potential": {"lattice_angstrom": [[11.368, 0.0, 0.0], [0.0, 11.368, 0.0], [0.0, 0.0, 11.368]], "sites_fractional": [["O", 0.9522, 0.23, 0.7885], ["La", 0.432, 0.3984, 0.9868], ["O", 0.9335, 0.6319, 0.8871], ["Be", 0.3008, 0.9106, 0.374], ["O", 0.7253, 0.2846, 0.7142], ["O", 0.4087, 0.8192, 0.4161], ["O", 0.0536, 0.019, 0.125], ["O", 0.5921, 0.0988, 0.2896], ["Be", 0.157, 0.7262, 0.2861], ["Be", 0.1867, 0.322, 0.1548], ["O", 0.4126, 0.5423, 0.1962], ["O", 0.6984, 0.0165, 0.5608], ["O", 0.0638, 0.2619, 0.5682], ["O", 0.7823, 0.0195, 0.9852], ["La", 0.8813, 0.4145, 0.079], ["O", 0.7, 0.5276, 0.6731], ["Be", 0.6881, 0.3634, 0.9406], ["O", 0.5219, 0.8834, 0.2236], ["Be", 0.0241, 0.9132, 0.0128], ["Be", 0.5198, 0.8694, 0.3622], ["Be", 0.829, 0.2866, 0.8209], ["Be", 0.9575, 0.8834, 0.5919], ["La", 0.493, 0.5482, 0.718], ["Be", 0.3857, 0.3975, 0.2612], ["Be", 0.2344, 0.0917, 0.4152], ["Be", 0.1396, 0.9435, 0.5918], ["O", 0.9358, 0.6231, 0.55], ["Be", 0.1944, 0.294, 0.5416], ["La", 0.0705, 0.75, 0.808], ["Be", 0.1046, 0.145, 0.1996], ["O", 0.3097, 0.7233, 0.7969], ["O", 0.4731, 0.3956, 0.3714], ["O", 0.7638, 0.237, 0.9424], ["O", 0.8122, 0.4125, 0.2717], ["Be", 0.2065, 0.7032, 0.0494], ["O", 0.8437, 0.408, 0.5422], ["O", 0.6605, 0.6936, 0.2381], ["O", 0.2489, 0.0719, 0.9055], ["O", 0.4443, 0.6006, 0.9229], ["Be", 0.9483, 0.4936, 0.8425], ["La", 0.5035, 0.604, 0.3841], ["O", 0.0826, 0.8048, 0.5834], ["O", 0.0305, 0.4608, 0.3659], ["O", 0.1783, 0.2913, 0.7586], ["Be", 0.2768, 0.5596, 0.2323], ["Be", 0.9935, 0.1463, 0.5813], ["Be", 0.7785, 0.2834, 0.5808], ["Be", 0.0405, 0.3161, 0.7074], ["O", 0.0347, 0.9836, 0.8806], ["Be", 0.7373, 0.491, 0.5473], ["O", 0.7778, 0.1678, 0.1688], ["O", 0.1921, 0.6011, 0.949], ["O", 0.5951, 0.3983, 0.8389], ["O", 0.9056, 0.8307, 0.0268], ["La", 0.8532, 0.0325, 0.7742], ["O", 0.2263, 0.3746, 0.0273], ["La", 0.099, 0.2139, 0.9474], ["O", 0.6447, 0.9567, 0.7736], ["O", 0.868, 0.8574, 0.4843], ["La", 0.5709, 0.0406, 0.9619], ["Be", 0.5719, 0.843, 0.793], ["O", 0.6494, 0.8539, 0.4033], ["Be", 0.5999, 0.9976, 0.6486], ["Be", 0.3, 0.5972, 0.8639], ["Be", 0.3876, 0.759, 0.908], ["O", 0.2324, 0.18, 0.1469], ["O", 0.4306, 0.299, 0.1705], ["La", 0.3395, 0.1482, 0.7281], ["O", 0.2075, 0.8556, 0.2819], ["Be", 0.4844, 0.026, 0.2396], ["O", 0.6934, 0.2464, 0.4673], ["O", 0.3384, 0.7677, 0.0384], ["O", 0.8084, 0.0494, 0.3732], ["O", 0.8936, 0.8463, 0.7127], ["O", 0.0021, 0.4559, 0.7129], ["O", 0.3116, 0.4767, 0.7956], ["O", 0.6922, 0.5804, 0.4594], ["O", 0.505, 0.8391, 0.9093], ["Be", 0.1585, 0.475, 0.3456], ["O", 0.8154, 0.4257, 0.8609], ["O", 0.0304, 0.4256, 0.9395], ["O", 0.1885, 0.6474, 0.1784], ["Be", 0.1506, 0.4746, 0.9726], ["Be", 0.8147, 0.9182, 0.0731], ["La", 0.3597, 0.8262, 0.6153], ["O", 0.4846, 0.2892, 0.653], ["Be", 0.7306, 0.0589, 0.2545], ["O", 0.0175, 0.0143, 0.594], ["O", 0.8858, 0.6087, 0.1181], ["O", 0.0435, 0.2746, 0.1606], ["O", 0.5051, 0.1914, 0.8569], ["La", 0.5261, 0.6961, 0.0914], ["Be", 0.6668, 0.8337, 0.2599], ["Be", 0.9413, 0.4939, 0.5979], ["O", 0.1082, 0.1182, 0.339], ["Be", 0.7522, 0.939, 0.4506], ["O", 0.438, 0.0749, 0.1116], ["Be", 0.7893, 0.1447, 0.0397], ["Be", 0.164, 0.9926, 0.8358], ["Be", 0.2852, 0.5323, 0.5088], ["O", 0.8647, 0.1729, 0.5649], ["O", 0.2101, 0.9517, 0.7157], ["O", 0.3602, 0.0383, 0.3274], ["Be", 0.3661, 0.1822, 0.1552], ["Be", 0.7166, 0.4254, 0.7615], ["La", 0.7528, 0.7344, 0.6097], ["O", 0.2483, 0.5749, 0.383], ["Be", 0.027, 0.7125, 0.4975], ["O", 0.7535, 0.9224, 0.1931], ["O", 0.6478, 0.4076, 0.0616], ["La", 0.0018, 0.9401, 0.327], ["La", 0.8602, 0.6066, 0.3215], ["O", 0.2785, 0.1954, 0.5032], ["Be", 0.2325, 0.4094, 0.7122], ["La", 0.262, 0.951, 0.1073], ["O", 0.1285, 0.8191, 0.0031], ["O", 0.2249, 0.9636, 0.4841], ["La", 0.9437, 0.2873, 0.3717], ["Be", 0.9075, 0.6903, 0.0127], ["O", 0.2349, 0.4232, 0.5737], ["O", 0.5573, 0.756, 0.6921], ["Be", 0.7613, 0.1214, 0.4866], ["Be", 0.5729, 0.2778, 0.7582], ["La", 0.6362, 0.3086, 0.248], ["O", 0.4684, 0.0152, 0.6249], ["O", 0.2393, 0.4065, 0.2553], ["O", 0.3865, 0.6085, 0.5584], ["La", 0.4894, 0.1894, 0.4714], ["O", 0.0383, 0.7266, 0.3605]]}, "structure_after_r2scan": {"lattice_angstrom": [[11.391, -0.011, -0.05], [-0.011, 11.06, 0.144], [-0.05, 0.144, 11.583]], "sites_fractional": [["O", 0.9438, 0.2291, 0.7949], ["La", 0.4309, 0.372, 0.9883], ["O", 0.9365, 0.6348, 0.8926], ["Be", 0.3098, 0.9277, 0.3714], ["O", 0.7188, 0.2832, 0.7195], ["O", 0.4214, 0.8417, 0.4184], ["O", 0.0593, 0.0197, 0.119], ["O", 0.6051, 0.0953, 0.2831], ["Be", 0.1727, 0.7154, 0.2994], ["Be", 0.1895, 0.3199, 0.1558], ["O", 0.4149, 0.5407, 0.192], ["O", 0.6989, 0.9972, 0.556], ["O", 0.0496, 0.2701, 0.5735], ["O", 0.7755, 0.0141, 0.9913], ["La", 0.8826, 0.4072, 0.0838], ["O", 0.6948, 0.5302, 0.6712], ["Be", 0.6856, 0.3695, 0.9424], ["O", 0.5351, 0.8803, 0.2207], ["Be", 0.031, 0.9133, 0.0092], ["Be", 0.5341, 0.879, 0.3588], ["Be", 0.8212, 0.2857, 0.8264], ["Be", 0.9623, 0.8838, 0.5877], ["La", 0.4828, 0.5408, 0.7138], ["Be", 0.3882, 0.4016, 0.263], ["Be", 0.2017, 0.1063, 0.4336], ["Be", 0.1427, 0.9458, 0.5912], ["O", 0.9344, 0.6216, 0.5441], ["Be", 0.1774, 0.3098, 0.5452], ["La", 0.0769, 0.7442, 0.8028], ["Be", 0.1056, 0.1443, 0.2007], ["O", 0.3177, 0.7176, 0.795], ["O", 0.4683, 0.4038, 0.3765], ["O", 0.7549, 0.2371, 0.9455], ["O", 0.8096, 0.4088, 0.2739], ["Be", 0.2117, 0.7045, 0.0422], ["O", 0.8364, 0.4064, 0.5456], ["O", 0.6677, 0.6863, 0.2304], ["O", 0.252, 0.0714, 0.9048], ["O", 0.4404, 0.5841, 0.9249], ["Be", 0.9435, 0.4942, 0.8472], ["La", 0.4979, 0.6168, 0.3805], ["O", 0.0889, 0.8038, 0.5789], ["O", 0.0313, 0.4558, 0.3605], ["O", 0.1675, 0.2894, 0.7584], ["Be", 0.2782, 0.5517, 0.1994], ["Be", 0.9854, 0.1486, 0.5885], ["Be", 0.7708, 0.2807, 0.5881], ["Be", 0.0307, 0.3175, 0.7155], ["O", 0.0354, 0.9865, 0.8788], ["Be", 0.7287, 0.4902, 0.5484], ["O", 0.7876, 0.1717, 0.1675], ["O", 0.1925, 0.5996, 0.9472], ["O", 0.5931, 0.4011, 0.8402], ["O", 0.915, 0.831, 0.0333], ["La", 0.8528, 0.0269, 0.7752], ["O", 0.227, 0.3724, 0.0295], ["La", 0.0958, 0.205, 0.9527], ["O", 0.6457, 0.958, 0.7698], ["O", 0.8781, 0.857, 0.478], ["La", 0.5663, 0.0324, 0.9554], ["Be", 0.5778, 0.8377, 0.788], ["O", 0.6616, 0.8452, 0.3961], ["Be", 0.6009, 0.9966, 0.6444], ["Be", 0.3035, 0.5885, 0.8677], ["Be", 0.3956, 0.7507, 0.9054], ["O", 0.2338, 0.1759, 0.1558], ["O", 0.4293, 0.2921, 0.1888], ["La", 0.3334, 0.1536, 0.7276], ["O", 0.218, 0.8569, 0.2903], ["Be", 0.5005, 0.025, 0.2266], ["O", 0.6822, 0.2416, 0.4776], ["O", 0.3482, 0.7651, 0.032], ["O", 0.8129, 0.0584, 0.3772], ["O", 0.8977, 0.8421, 0.7051], ["O", 0.9945, 0.4611, 0.7183], ["O", 0.306, 0.4677, 0.7988], ["O", 0.6832, 0.5795, 0.4579], ["O", 0.519, 0.8233, 0.9047], ["Be", 0.1562, 0.4859, 0.3373], ["O", 0.81, 0.4297, 0.8634], ["O", 0.0279, 0.4206, 0.9404], ["O", 0.1929, 0.6535, 0.1732], ["Be", 0.1485, 0.4708, 0.9712], ["Be", 0.8215, 0.9155, 0.0784], ["La", 0.3615, 0.8308, 0.6126], ["O", 0.4804, 0.3035, 0.6536], ["Be", 0.742, 0.0612, 0.2556], ["O", 0.0222, 0.0174, 0.5943], ["O", 0.8947, 0.6038, 0.1212], ["O", 0.0461, 0.275, 0.1604], ["O", 0.4968, 0.1945, 0.8546], ["La", 0.5405, 0.6761, 0.0802], ["Be", 0.6742, 0.8283, 0.2546], ["Be", 0.9348, 0.4932, 0.6005], ["O", 0.0971, 0.1176, 0.3407], ["Be", 0.761, 0.9363, 0.444], ["O", 0.4464, 0.0781, 0.1039], ["Be", 0.7828, 0.1428, 0.0414], ["Be", 0.167, 0.9893, 0.8378], ["Be", 0.2728, 0.5476, 0.5092], ["O", 0.8543, 0.1654, 0.5779], ["O", 0.2101, 0.9518, 0.7171], ["O", 0.3754, 0.0526, 0.3041], ["Be", 0.3661, 0.1629, 0.192], ["Be", 0.7124, 0.4293, 0.7634], ["La", 0.7489, 0.7387, 0.6004], ["O", 0.233, 0.5925, 0.3865], ["Be", 0.0264, 0.7134, 0.4935], ["O", 0.7758, 0.9186, 0.2036], ["O", 0.6411, 0.4093, 0.0619], ["La", 0.997, 0.9294, 0.3106], ["La", 0.8588, 0.6043, 0.323], ["O", 0.2604, 0.2122, 0.5007], ["Be", 0.2209, 0.4128, 0.7152], ["La", 0.2704, 0.9448, 0.1102], ["O", 0.1376, 0.8227, 0.9937], ["O", 0.2334, 0.977, 0.4858], ["La", 0.9397, 0.2799, 0.3755], ["Be", 0.9178, 0.6885, 0.0169], ["O", 0.2214, 0.4383, 0.5804], ["O", 0.5562, 0.7587, 0.6846], ["Be", 0.755, 0.1166, 0.4928], ["Be", 0.5687, 0.2813, 0.7593], ["La", 0.6346, 0.3069, 0.2505], ["O", 0.4703, 0.0271, 0.625], ["O", 0.2394, 0.4166, 0.2506], ["O", 0.3821, 0.6172, 0.5524], ["La", 0.4771, 0.203, 0.4726], ["O", 0.0403, 0.7261, 0.3575]]}, "run_times": ["r²SCAN and HSE06 on the channel's crystal in our DFT code (4 atoms): 11 s on 16 vCPUs (Intel Xeon).", "melt, quench and vibrations of the glass with PET-MAD, 6 runs (129 atoms): 2,774 to 3,009 s each on 4 vCPUs (AMD EPYC).", "r²SCAN relaxation of the glass in our DFT code, 6 runs (129 atoms): 213 to 464 s each on 16 vCPUs (AMD EPYC, Intel Xeon).", "levels of the glass in our DFT code, once with HSE06 and twice with dielectric-dependent PBE0, 6 runs (129 atoms): 229 to 921 s each on 16 vCPUs (AMD EPYC, Intel Xeon).", "melt and quench of the insulator on the channel with PET-MAD, 10 runs (306 atoms): 874 to 2,313 s each on 16 vCPUs (AMD EPYC, Intel Xeon).", "r²SCAN relaxation of the stack in our DFT code, 10 runs (396 atoms): 317 to 1,537 s each on 16 vCPUs (AMD EPYC, Intel Xeon)."]}